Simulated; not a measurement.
{"material": "Fd-3m MgAl₂O₄(100) on Fm-3m Pt(100)", "what": "A dielectric film's permittivity, and the inverse capacitance of its ideal interface, calculated in r²SCAN+rVV10", "check_against_measurements": "The interface capacitance from this method failed its check against measurements, so it is only an ideal, abrupt interface's and shouldn't be taken for a real device's. On six measured capacitors it did worse than guessing, being about 60 m²/F too low for two of amorphous Al₂O₃, for which sapphire stood in, and from 7 too low to 9 too high for the others. The permittivities were far better than guessing, but also missed the bars that were set beforehand: the static one through a few crystals with soft modes, and the electronic one narrowly.", "cell": {"method": "Both lattices are from r²SCAN+rVV10 in VASP, and the electrode is strained to fit the film. This is the pair's smallest fit, whose faces needn't be those that would grow. The learned potential PET-MAD, with D3's dispersion, relaxed 32 placings and chose the endings and how the two lie. r²SCAN+rVV10 in our DFT code then relaxed the stack to 0.01 eV/Å, within any symmetry that it nearly had, and with the electrode's last 3 Å held where that potential left it. The DFT runs have no spin. It wasn't searched for unstable modes, and nothing tests whether the two would react.", "film": {"bulk_lattice_lengths_A": [8.062, 8.062, 8.062], "atoms": 77, "thickness_between_outer_atoms_A": 22.6, "plane_at_the_interface_before_relaxing": "2 O and 1 Al"}, "electrode": {"bulk_lattice_lengths_A": [3.935, 3.935, 3.935], "atoms": 20, "thickness_between_outer_atoms_A": 7.6, "plane_at_the_interface_before_relaxing": "4 Pt", "strain_in_the_plane": "+2.4% and +2.4%"}, "shortest_distance_across": "2.02 Å, from the electrode's Pt to the film's O"}, "definitions": "The permittivity is along the film's normal. For a film of thickness t, 1/C per area is t/(ε ε₀) plus this one interface's inverse capacitance, and a capacitor's other interface adds its own. t counts from where the film would begin if all its atoms had the density of its middle, and each Å by which that plane is moved into the film adds 11.29/ε m²/F. A negative value only means that the film acts thinner than t. The added oxide thickness is the same quantity in Å of SiO₂. The electrode's imperfect screening is included. A small part of that, the Fermi level's rise within its bands, was worked out from its levels outside the program. Here t counts from 1.81 Å above the electrode's highest atom. Our DFT code's own output counts t from the input's dielectric_boundary, midway between the two sides, and lacks that small part, so it prints another value.", "with_relaxed_ions": {"method": "r²SCAN+rVV10, on 5×5 k-points with 0.15 eV of Gaussian smearing. A charged sheet over the film draws in 3×10¹² electrons per cm², and the values come from a straight line through the potential's change in the film. The ions relax in its field, at 0 K, with the film free along its normal and in shear but clamped in its plane. Constant forces cancel those that the first relaxation left.", "program": "Our DFT code (PAW, 500 eV)", "known_error": "The permittivity was a median of 4% from measurements at room temperature, on 39 crystals, but four of the five measured above 30 came out 18 to 110% too high. The inverse capacitance failed its check, and in trials on about 40 stacks a thicker film, a tighter relaxation or an electrode's finer k-mesh moved it by up to 0.8 m²/F, but for one that then fell into another structure.", "warnings": ["Some of these results are doubtful; see the notes after them."], "errors_from_the_lines_bend_and_any_leak_alone": {"permittivity": 0.1, "inverse_capacitance_m2_per_F": 0.3}, "static_permittivity": 7.96, "inverse_interface_capacitance_m2_per_F": -0.7, "added_oxide_thickness_A": -0.2, "notes_on_the_results": {"warnings": ["The gate stack's results may be inaccurate because the permittivity varies by 1.6% near the middle of the film. Use a thicker film of one material."]}}, "with_frozen_ions": {"method": "r²SCAN+rVV10, on 5×5 k-points with 0.15 eV of Gaussian smearing. A charged sheet over the film draws in 3×10¹² electrons per cm², and the values come from a straight line through the potential's change in the film. The ions are frozen.", "program": "Our DFT code (PAW, 500 eV)", "known_error": "The permittivity was 5% too high on average, against 36 measured crystals. This inverse capacitance wasn't compared with measurements. A k-mesh twice as fine moved it by up to 0.3 m²/F on ten electrodes. VASP repeated it within 0.5 on five of the six stacks that had a value in both codes.", "errors_from_the_lines_bend_and_any_leak_alone": {"permittivity": 0.005, "inverse_capacitance_m2_per_F": 0.07}, "electronic_permittivity": 2.94, "inverse_interface_capacitance_m2_per_F": 1.5, "added_oxide_thickness_A": 0.5}, "bulk_crystal": {"method": "The dielectric response of the film's bulk crystal in r²SCAN+rVV10, along the film's normal, at 0 K and in a fixed cell", "program": "our DFT code", "known_error": "Against measurements, the electronic value was 5% too high on average (41 crystals). The static one was a median of 5% off (43), but up to 60% too high where a mode is soft, and over three times too high in rutile.", "pressure_at_this_lattice_GPa": 0.7, "static_permittivity": 7.88, "electronic_permittivity": 2.94}, "structure": {"about": "As relaxed above. The first 77 atoms are the film's.", "cell_in_the_plane_A": [[5.7, 0.0], [0.0, 5.7]], "symbols": "O Al O Mg O O Al Al O O Mg O O Al Al O O Mg O O Al Al O O Mg O O Al Al O O Mg O O Al Al O O Mg O O Al Al O O Mg O O Al Al O O Mg O O Al Al O O Mg O O Al Al O O Mg O O Al Al O O Mg O Al O Pt Pt Pt Pt Pt Pt Pt Pt Pt Pt Pt Pt Pt Pt Pt Pt Pt Pt Pt Pt", "positions_A": "4.06 0.53 38.00; 2.74 1.28 37.38; 1.17 1.91 37.44; 5.53 0.41 36.84; 2.70 4.12 35.76; 2.87 1.68 35.63; 1.26 2.92 35.72; 4.13 3.05 35.38; 5.49 1.74 35.38; 5.57 4.28 35.63; 2.79 5.70 34.60; 4.34 3.08 33.58; 1.17 3.01 33.71; -0.04 4.45 33.57; 5.62 1.58 33.54; 1.21 5.85 33.46; 4.35 5.84 33.43; 2.72 2.99 32.53; -0.07 1.42 31.65; -0.05 4.59 31.64; 4.20 0.14 31.53; 1.36 0.15 31.53; 2.77 4.58 31.42; 2.78 1.42 31.42; -0.08 3.01 30.53; 1.51 0.15 29.62; 4.05 0.15 29.63; 2.78 1.57 29.51; 2.77 4.43 29.51; 4.05 3.00 29.40; 1.50 3.00 29.40; 5.63 0.15 28.50; 2.78 4.27 27.60; 2.78 1.73 27.60; 1.35 3.00 27.49; 4.20 3.00 27.49; -0.07 1.73 27.38; 5.63 4.27 27.38; 2.78 0.15 26.48; 4.35 3.00 25.58; 1.20 3.00 25.58; -0.07 4.42 25.47; -0.07 1.58 25.47; 1.20 0.15 25.36; 4.35 0.15 25.36; 2.78 3.00 24.46; 5.63 1.42 23.56; 5.63 4.58 23.56; 4.20 0.15 23.46; 1.35 0.15 23.45; 2.77 4.58 23.35; 2.78 1.43 23.34; 5.63 3.00 22.44; 1.50 0.15 21.54; 4.05 0.15 21.55; 2.78 1.58 21.43; 2.77 4.44 21.43; 4.04 3.02 21.32; 1.51 3.01 21.32; 5.62 5.80 20.43; 2.78 4.29 19.50; 2.79 1.72 19.53; 1.36 2.99 19.43; 4.18 3.03 19.41; 5.59 1.72 19.39; -0.06 4.24 19.28; 2.85 0.18 18.32; 4.36 2.95 17.40; 1.21 2.88 17.57; -0.03 4.35 17.33; 5.57 1.49 17.58; 1.20 0.22 17.24; 4.49 5.76 17.32; 2.66 3.00 16.20; 0.86 4.20 15.54; 1.43 5.87 15.40; 2.80 1.24 15.45; 3.18 1.22 6.00; 4.61 5.49 7.84; 3.19 1.22 9.70; 4.61 5.49 11.56; 3.33 1.22 13.50; 0.33 1.22 6.00; 1.75 5.49 7.84; 0.34 1.21 9.71; 1.75 5.47 11.58; 0.32 1.16 13.46; 3.18 4.07 6.00; 4.61 2.64 7.84; 3.17 4.07 9.69; 4.63 2.65 11.55; 3.18 4.05 13.40; 0.33 4.07 6.00; 1.75 2.64 7.84; 0.33 4.06 9.68; 1.76 2.62 11.57; 0.21 3.90 13.56"}, "run_times": ["structure search with the learned potential PET-MAD and D3 (97 atoms): 164 s on 16 vCPUs (AMD EPYC).", "r²SCAN+rVV10 relaxation of the stack in our DFT code (97 atoms): 440 s on 16 vCPUs (AMD EPYC).", "r²SCAN+rVV10 gating of the stack with frozen ions in our DFT code (97 atoms): 530 s on 16 vCPUs (AMD EPYC).", "r²SCAN+rVV10 gating of the stack with relaxed ions in our DFT code (97 atoms): 1,050 s on 32 vCPUs (AMD EPYC).", "r²SCAN+rVV10 dielectric response of the bulk crystal in our DFT code (14 atoms): 46 s on 16 vCPUs (AMD EPYC)."]}